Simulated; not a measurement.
{"formula": "AgGaS2", "space_group": "I-42d", "property": "band gap under pressure", "method": {"name": "r²SCAN, from cells of slightly less and more volume with the shape and atoms relaxed, at 0 K", "program": "dft", "known_error": "In our tests of r²SCAN on nine mostly stiff crystals without moments, the gap's dE/d ln V was on average 1.0 eV from the measured one and its dE/dP 7 meV per GPa, though a soft crystal's error per GPa can be many times that."}, "notes": ["The remaining notes are on the crystal's structure and ground state.", "r²SCAN puts Cu's and Ag's filled d levels too high, so such a compound's gap is typically 0.6 to 1.1 eV too narrow, and can close."], "values": {"gap_slope_with_pressure_meV_per_GPa": 47.3, "gap_slope_with_log_volume_eV": -3.23, "least_direct_gap_slope_with_log_volume_eV": -3.23, "hydrostatic_bulk_modulus_GPa": 68.4}, "measured": ["The measured bulk modulus is 60 ± 8 GPa, by high-pressure x-ray diffraction (Werner et al., Physical Review B, 1981).", "Crystals usually soften as they warm, so a modulus that is measured at room temperature tends to lie below the true one at 0 K.", "Measured: bulk modulus 72.2 GPa (average of published measurements).", "Measured: bulk modulus 67 GPa (chalcopyrite)."], "structure": {"cell": {"a": 5.758, "c": 10.384}, "sites": [["Ag", "4a", 0, 0, 0], ["Ga", "4b", 0, 0, 0.5], ["S", "8d", 0.2894, 0.25, 0.125]], "relaxed_in": "r²SCAN", "starting_structure": "a measured one from the Crystallography Open Database"}, "ground_state": {"method": "r²SCAN", "program": "dft", "energy_above_hull_meV_per_atom": 0, "band_gap_eV": 1.57, "magnetic_order": "none"}, "notes_on_the_results": {"notes": ["With 2% less and more volume (steps of 0.02 in ln V), and the shape and atoms relaxed, the pressure changes by +1.43 and −1.31 GPa, which is a bulk modulus of 68.4 GPa. Each 1% of volume changes a by 0.28% and c by 0.44%.", "The r²SCAN gap changes by +65 meV when squeezed and by −64 meV when stretched, so dE/d ln V is −3.23 eV and dE/dP is 47.3 meV per GPa.", "The gap stays direct, so the least direct gap has nearly the same slope."]}, "run_times": {"this_property": ["r²SCAN relaxation in a fixed cell, 7 runs (8 atoms, 245 k-points): from 19 s (1 step) to 42 s (3 steps) on 4 vCPUs (AMD EPYC), summing to 3.4 min.", "r²SCAN single point with band energies, 3 runs (8 atoms, 75 k-points, bands at 37 k-points): 9 to 16 s each on 4 vCPUs (AMD EPYC), summing to 40 s.", "Together these used 16 vCPU-minutes."]}}